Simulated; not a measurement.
{"formula": "Rb2NpPuSe4", "space_group": "P2/m", "property": "band gap", "method": {"name": "HSE06, without phonons or spin–orbit coupling", "program": "dft", "known_error": "We have no test on such magnets, and in our tests on four magnetic dioxides of actinides HSE06 missed the measured gap by 0.3 eV on average."}, "notes": ["The least direct gap is taken within one spin.", "Spin–orbit coupling, which is left out, splits a partly filled f shell, and may change this gap markedly.", "Coordinates of k are in the reciprocal axes of the conventional cell.", "The remaining notes are on the crystal's structure and ground state.", "A partly filled 5f shell has several states in r²SCAN, and a calculation can end in one that is up to 0.1 eV per atom above the lowest, with another gap and another ranking of the magnetic orders.", "The ground state's moments on neptunium and plutonium are the spins alone, without the orbital moments that spin–orbit coupling brings. The real moments on neptunium and plutonium, and their order, may be quite different, or they may vanish.", "r²SCAN puts the filled 5f levels of neptunium and plutonium too high and the empty ones too low, so the real gap may be much wider than r²SCAN's.", "r²SCAN+rVV10 can choose the wrong magnetic order, or give one to a crystal that really has none."], "caution": "The crystal's structure or ground state is in some doubt; see the notes after the results.", "structure": {"cell": {"a": 7.46, "b": 4.345, "c": 8.261, "beta": 107.7}, "sites": [["Rb", "1a", 0, 0, 0], ["Rb", "1e", 0.5, 0.5, 0], ["Np", "1f", 0, 0.5, 0.5], ["Pu", "1g", 0.5, 0, 0.5], ["Se", "2m", 0.2339, 0, 0.7006], ["Se", "2n", 0.2674, 0.5, 0.3002]], "relaxed_in": "r²SCAN+rVV10", "starting_structure": "a calculated one from the Alexandria database"}, "values": {"band_gap_eV": 1.58, "gap_type": "indirect, but nearly direct", "valence_top_at": "Γ", "conduction_bottom_at": "zone-boundary point k = (0.5, 0.5, −0.5)", "least_direct_gap_eV": 1.6, "least_direct_gap_at": "Γ", "band_gap_with_spin_orbit_eV": null}, "ground_state": {"method": "r²SCAN+rVV10", "program": "dft", "energy_above_hull_meV_per_atom": 0, "band_gap_eV": 0.31, "band_gap_with_spin_orbit_eV": 0.29, "magnetic_order": "ferromagnetic", "kind_of_order_is_decided_in_this_method": false}, "notes_on_the_results": {"notes": ["Both edges belong to the majority spin.", "HSE06 with spin–orbit coupling isn't set up here for magnets. The change that the coupling makes in r²SCAN+rVV10 would leave a gap of 1.57 eV, but what it does to this partly filled shell there needn't hold in HSE06.", "The remaining notes are on the crystal's structure and ground state.", "The gap depends on the magnetic order: on the k-points of the final runs in r²SCAN+rVV10, an order with opposed spins at +15.1 meV per Np or Pu atom has a gap about 0.5 eV wider than the given order's.", "A run with spin–orbit coupling can settle in several states, so it was started both afresh and from the saved density of a run without the coupling. The start from the density gives the values with the coupling, since it ended 99 meV per Np or Pu atom below the fresh start, which had no gap, or one under 0.05 eV. These starts can't rule out a still lower state. Each run that read the density was on the DFT code, and its time includes a repeat of the run that saved it."]}, "run_times": {"this_property": ["HSE06 single point with band energies, 2 runs (8 atoms, 45 k-points, bands at 7 k-points, spin-polarised): 7.9 to 28 min each on 16 vCPUs (Intel Xeon).", "PBEsol+U single point, 2 runs (8 atoms, 12 k-points, spin-polarised): 25 s to 2.1 min each on 4 vCPUs (Intel Xeon).", "PBEsol+U search for the lowest filling of the orbitals (8 atoms, 12 k-points, spin-polarised, light settings): 3.2 min on 4 vCPUs (Intel Xeon).", "Together these used 9.9 vCPU-hours."]}}